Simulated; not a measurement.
{"formula": "BaPd2SnAs", "space_group": "P4/nmm", "property": "Bader charges", "method": {"name": "r²SCAN, with Bader's analysis of the density", "program": "our DFT code", "known_error": "In our tests on over 100 crystals, our DFT code's and VASP's mean charges of an element differed by 0.01 e in the median, and by about 0.3 e at most, in perchlorates, where our DFT code's match a calculation with all the electrons."}, "notes": ["Sites are numbered by element in the order of the structure's list, and are given only where an element's atoms differ by 0.05 e or more.", "A Bader charge is not an oxidation state: in a salt it's usually smaller, and in an alloy it also counts how the atoms share the space.", "Our own script averages the atoms' charges, and gives any maximum of the density on a bond between two like atoms of a non-metal or metalloid to those atoms.", "Electrons between the atoms, as in an electride, count as an atom's unless the density has a maximum there.", "The values leave out spin–orbit coupling."], "structure": {"origin_choice": 2, "cell": {"a": 4.565, "c": 10.797}, "sites": [["Ba", "2c", 0.25, 0.25, 0.2326], ["Pd", "2a", 0.75, 0.25, 0], ["Pd", "2c", 0.25, 0.25, 0.6413], ["Sn", "2b", 0.75, 0.25, 0.5], ["As", "2c", 0.25, 0.25, 0.8817]], "relaxed_in": "r²SCAN", "starting_structure": "a calculated one from the Open Quantum Materials Database"}, "values": {"mean_charges_e": {"Ba": 1.28, "Pd": -0.53, "Sn": 0.2, "As": -0.43}, "charges_of_unlike_sites_e": {"Pd1": -0.27, "Pd2": -0.78}, "mean_basin_volumes_Å3": {"Ba": 24.9, "Pd": 21.3, "Sn": 23.3, "As": 21.6}}, "ground_state": {"method": "r²SCAN", "program": "our DFT code", "energy_above_hull_meV_per_atom": 43, "magnetic_order": "none"}, "run_times": {"this_property": ["Our DFT code, r²SCAN single point with Bader charges (10 atoms, 384 k-points): 21 s on 4 vCPUs (AMD EPYC)."]}}